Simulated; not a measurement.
{"formula": "BaSrBiO4", "space_group": "I4mm", "property": "optical response and colour of a metal", "method": {"name": "r²SCAN", "program": "dft", "known_error": "In our tests on 21 metals, its reflectance near 633 nm missed the measured one by 4 percentage points in the median, but by 19 to 28 in copper, TiN and AuAl₂, and in an earlier test by 38 in VN."}, "notes": ["The spectrum is that of independent particles, without local fields or spin–orbit coupling. The free electrons' damping isn't calculated, but taken as 0.1 eV. The transitions between bands are smeared by 0.1 eV, and their lifetimes, which would smooth peaks and dips, are left out.", "A reflectance is a flat surface's at normal incidence, and the colour is that of its mirror reflection in daylight. They and ε are means over polarisations. The film is free-standing and has that mean ε, and the sunlight is AM1.5G. The sphere is far smaller than the wavelength, and a value for a range is a mean over photon energy. The dip is the lowest clear local minimum from 390 to 750 nm, and its place is only rough.", "The lowest plasmon is taken as the first energy at which ε₁ rises through zero with an ε₂ under 2, or under 5 if that zero is sharp. The strongest peak of energy loss can lie far higher."], "caution": "The crystal's structure or ground state is in some doubt; see the notes after the results.", "values": {"unscreened_plasma_energy_of_free_electrons_eV": 2.86, "least_unscreened_plasma_energy_over_polarisations_eV": 0.14, "polarisation_of_plasmon_and_onset": "across c", "lowest_plasmon_eV": 1.66, "interband_onset_eV": 2.74, "width_of_clear_window_above_plasmon_eV": 1.08, "reflectance_percent": {"450 nm": 15, "550 nm": 9, "633 nm": 6, "650 nm": 6}, "permittivity_at_633_nm": {"ε1": 2.8, "ε2": 0.11}, "dip_in_reflectance": {"wavelength_nm": 670, "reflectance_percent": 5}, "interband_ε2": {"0.5 eV": 0.0, "0.75 eV": 0.0, "1 eV": 0.0, "1.25 eV": 0.0, "1.5 eV": 0.0, "2 eV": 0.0, "3 eV": 1.5, "5 eV": 3.6}, "colour_CIELAB": {"L*": 36, "a*": -2, "b*": -15, "C*": 15}, "sunlight_absorbed_by_an_opaque_piece_percent": 67, "daylight_through_a_10_nm_film_percent": 96, "width_of_hyperbolic_range_eV": 1.31, "absorption_of_a_small_sphere_in_water_um2_per_um3": {"400 to 700 nm": 3.0, "700 to 1350 nm": 24}, "mean_interband_ε2_from_800_to_2500_nm": 0.0}, "structure": {"cell": {"a": 4.323, "c": 13.208}, "sites": [["Ba", "2a", 0, 0, 0], ["Sr", "2a", 0, 0, 0.2936], ["Bi", "2a", 0, 0, 0.6501], ["O", "2a", 0, 0, 0.4761], ["O", "2a", 0, 0, 0.8153], ["O", "4b", 0, 0.5, 0.1552]], "relaxed_in": "r²SCAN", "starting_structure": "a calculated one from the Alexandria database"}, "ground_state": {"method": "r²SCAN", "program": "dft", "energy_above_hull_meV_per_atom": 88, "magnetic_order": "none"}, "notes_on_the_results": {"notes": ["The free electrons' plasma energy is 2.86 eV (3.5 across c and 0.1 along c). The plasmon is given for light polarised across c, where the crystal conducts best. With the transitions between bands, the lowest plasmon lies at 1.66 eV, where that polarisation's ε₁ rises through zero and ε₂, with the free electrons' part, is 0.27. By axis, the lowest plasmons are: 1.66 eV across c and none under 8 eV along c.", "Up to 8 eV, the mean ε₂ of the transitions between bands has local peaks of 1.9 at 3.4 eV, 4.5 at 5.4 eV and 4.2 at 6.1 eV. For light polarised across c, the ε₂ of the transitions between bands first reaches 1 at 2.74 eV. It stays under 1 from the plasmon up to 2.74 eV, which is a clear window of 1.08 eV.", "At 633 nm, by axis, ε is 1.4 + 0.16i across c and 5.4 + 0.00i along c. Depending on the polarisation, it reflects 1% across c and 16% along c, a contrast of 15 points.", "Between 0.5 and 5 eV, a small sphere of it in water absorbs with its most prominent peak at 1.25 eV, where its cross-section for each volume is 143 μm² per μm³ and ε is −3.5 + 0.62i for the polarisation that absorbs most. The sphere's plasmon needs ε₁ near −3.5 and a small ε₂.", "From 0.3 eV, the lowest energy that is looked at, to 1.61 eV the crystal is hyperbolic: ε₁ is negative for one polarisation and positive for another, and in both larger in size than ε₂. The loss matters least at 0.97 eV, where ε is −8.7 + 1.3i across c and 4.9 + 0.00i along c. Its upper end is set by the negative ε₁, and just beyond it ε is −0.23 + 0.29i across c.", "The remaining notes are on the crystal's structure and ground state.", "By the formula's charges, its Bi has a partly filled s shell, so in the real crystal those ions may split into two valences and open a gap. In our tests BaBiO₃, SrBiO₃ and BiO₂ were metals with one Bi site, but had gaps in lower forms with two."]}, "run_times": {"this_property": ["r²SCAN single point with independent-particle optics (7 atoms, 512 k-points, 77 bands, k·p interpolation between the k-points): 61 s on 4 vCPUs (AMD EPYC)."]}}